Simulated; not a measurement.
{"formula": "Nb2SiSe4", "space_group": "P2_1/c", "property": "spin–orbit splittings at the band edges", "method": {"name": "r²SCAN with spin–orbit coupling", "program": "dft", "known_error": "In our tests on 11 semiconductors with no atom heavier than tellurium, r²SCAN's split-off energies were typically 5% under the measured ones (in Carrier and Wei, arXiv:cond-mat/0403409), while its gaps are usually too narrow, and its spin splittings have had only one test against measurement (Sakano et al., arXiv:1205.3005)."}, "notes": ["The bands, and so the gap, were made self-consistent with spin–orbit coupling, with no atom moved.", "The crystal has an inversion, which with time reversal keeps every level twofold, so no band's spins are split.", "Coordinates of k are in the reciprocal axes of the conventional cell."], "caution": "The crystal's structure or ground state is in some doubt; see the notes after the results.", "values": {"r²SCAN_gap_without_the_coupling_eV": 0.24, "r²SCAN_gap_with_the_coupling_eV": 0.23, "valence_top_at": "near k = (0.12, 0, −0.04)", "conduction_bottom_at": "near k = (0, 0.23, 0)", "valence_spin_splitting_meV": 0, "valence_spin_splitting_coefficient_α_eV_Å": 0, "conduction_spin_splitting_meV": 0, "conduction_spin_splitting_coefficient_α_eV_Å": 0}, "structure": {"cell": {"a": 5.992, "b": 7.701, "c": 13.725, "beta": 107.92}, "sites": [["Nb", "4e", 0.1473, 0.0366, 0.2497], ["Nb", "4e", 0.3527, 0.7115, 0.2501], ["Si", "4e", 0.2501, 0.126, 0.7504], ["Se", "4e", 0.0674, 0.2304, 0.8805], ["Se", "4e", 0.116, 0.7289, 0.8803], ["Se", "4e", 0.3839, 0.5225, 0.6193], ["Se", "4e", 0.4325, 0.0222, 0.6199]], "relaxed_in": "r²SCAN+rVV10", "starting_structure": "a guess, made by putting other elements into another crystal's structure, and relaxing or resizing it with learned potentials"}, "ground_state": {"method": "r²SCAN+rVV10", "program": "dft", "energy_above_hull_meV_per_atom": 0, "magnetic_order": "none"}, "notes_on_the_results": {"notes": ["Without the coupling, neither edge is a threefold level that lies clear of the other bands, so no split-off energy is given.", "The remaining notes are on the crystal's structure and ground state.", "In r²SCAN+rVV10, a gap as narrow as this crystal's is often half the real one, or less."]}, "run_times": {"this_property": ["r²SCAN single point (28 atoms, 16 k-points): 23 s on 4 vCPUs (AMD EPYC).", "r²SCAN single point (28 atoms, 72 k-points): 16 s on 16 vCPUs (AMD EPYC).", "r²SCAN single point with band energies, 3 runs (28 atoms, 40 k-points): from 13 s (bands at 15 k-points) to 35 s (bands at 85 k-points) on 16 vCPUs (AMD EPYC), summing to 69 s.", "r²SCAN+SOC single point with band energies (28 atoms, 30 k-points, with a search for the band edges over many further k-points): 47 s on 16 vCPUs (AMD EPYC).", "Together these used 37 vCPU-minutes."]}}